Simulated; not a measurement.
{"formula": "Na", "space_group": "Im-3m", "property": "sound speeds, the Debye temperature, and rough estimates of the thermal conductivity", "method": {"name": "Christoffel's equation for sound, starting from the crystal as relaxed in LAK", "program": "VASP 6.6.1", "run_in": "LAK", "by_quantity": ["Debye temperature, longitudinal speed of sound, transverse speed of sound: LAK, from the elastic constants"], "in_general": "The elastic constants, from strained cells in the ground state's own method, give the speeds and the Debye temperature. Cahill's model gives the conductivity of a glass, and Slack's formula a rough one for the crystal, with no scattering calculated and the anharmonicity guessed from Poisson's ratio. In our test on 51 measured crystals, with r²SCAN's elastic constants, Slack's was typically off by a factor of 2.6, either way. The ground state's own program gives the stresses. Our own scripts fit the elastic constants to them, and apply the published formulas.", "as_run": ["VASP left the PAW compensation charge out of the functional (LNOAUGXC), except in each run's rough start in PBEsol."]}, "structure": {"cell": {"a": 4.199}, "sites": [["Na", "2a", 0, 0, 0]], "relaxed_in": "LAK", "starting_structure": "a measured one from the Crystallography Open Database"}, "values": {"longitudinal_sound_speed_of_a_polycrystal_in_km/s": 3.41, "shear_sound_speed_of_a_polycrystal_in_km/s": 1.7, "Debye_mean_of_the_sound_speeds_in_km/s": 1.77, "highest_sound_speed_in_any_direction_in_km/s": 4.02, "lowest_sound_speed_in_any_direction_in_km/s": 0.9, "acoustic_impedance_of_a_polycrystal_in_MRayl": 3.5, "Debye_temperature_from_the_elastic_constants_in_K": 158, "least_lattice_thermal_conductivity_at_300_K_by_Cahill's_model_in_W/(m_K)": 0.33, "lattice_thermal_conductivity_at_300_K_by_Slack's_formula_in_W/(m_K)": null}, "notes_on_the_results": {"notes": ["Sound, from the elastic constants by VASP's LAK: in a polycrystal 3.41 km/s lengthwise and 1.70 in shear, from a bulk modulus of 8.0 GPa, a shear modulus of 3.0 GPa and a density of 1.03 g/cm³. Its acoustic impedance is 3.5 MRayl.", "The three waves' speeds in km/s are 2.98, 2.51 and 2.51 along a. Over all directions they range from 0.90 to 4.02.", "Debye temperature: 158 K, from a mean speed of 1.77 km/s, which is over the single crystal's directions and weights the slowest waves most.", "Cahill's model gives 0.33 W/(m K) at 300 K for the conductivity that its lattice would have as a glass, which is roughly the least that it could have.", "In LAK it is a metal, whose electrons carry and scatter heat, so Slack's estimate is left out.", "VASP left the PAW compensation charge out of the functional (LNOAUGXC), except in each run's rough start in PBEsol. The crystal was first relaxed again with that setting, which changed its volume by under 0.1%. This calculation doesn't test the error that LNOAUGXC itself brings.", "Each strained cell's stress is from a further run on its relaxed atoms, which was restarted until that stress changed by under 0.004 GPa."]}, "run_times": {"this_calculation": ["VASP, LAK single point for the elastic constants, 3 runs (1 atom): from 22 s (5×5×5 k-mesh, light settings) to 11 min (22×22×22 k-mesh, restarted until its stress was steady) on 4 vCPUs, summing to 21 min.", "The learned potential PET-OMat, finite-difference Hessian to precondition DFT's relaxation for the elastic constants, 4 runs (1 atom): 2 to 12 s each on 4 vCPUs, summing to 25 s.", "VASP, LAK relaxation for the elastic constants, 2 runs (1 atom, 3 steps): 87 s (11×11×11 k-mesh) and 5.8 min (15×15×15 k-mesh) on 4 vCPUs.", "VASP, LAK relaxation in a fixed cell for the elastic constants, 2 runs (1 atom, 22×22×22 k-mesh, 1 step): 6.9 to 7.0 min each on 4 vCPUs (AMD EPYC).", "Together these used 2.9 vCPU-hours."]}}